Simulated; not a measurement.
{"formula": "RbBrO4", "space_group": "Pnma", "property": "spin–orbit splittings at the band edges", "method": {"name": "r²SCAN with spin–orbit coupling", "program": "dft", "known_error": "In our tests on 11 semiconductors with no atom heavier than tellurium, r²SCAN's split-off energies were typically 5% under the measured ones (in Carrier and Wei, arXiv:cond-mat/0403409), while its gaps are usually too narrow, and its spin splittings have had only one test against measurement (Sakano et al., arXiv:1205.3005)."}, "notes": ["The bands, and so the gap, were made self-consistent with spin–orbit coupling, with no atom moved.", "The crystal has an inversion, which with time reversal keeps every level twofold, so no band's spins are split.", "Coordinates of k are in the reciprocal axes of the conventional cell.", "The remaining notes are on the crystal's structure and ground state.", "The gap in r²SCAN is typically 20 to 30% too narrow, by our tests."], "values": {"r²SCAN_gap_without_the_coupling_eV": 4.32, "r²SCAN_gap_with_the_coupling_eV": 4.33, "valence_top_at": "near k = (0, 0, 0.33)", "conduction_bottom_at": "Γ", "valence_spin_splitting_meV": 0, "valence_spin_splitting_coefficient_α_eV_Å": 0, "conduction_spin_splitting_meV": 0, "conduction_spin_splitting_coefficient_α_eV_Å": 0}, "structure": {"cell": {"a": 9.371, "b": 6.01, "c": 7.705}, "sites": [["Rb", "4c", 0.1782, 0.25, 0.1606], ["Br", "4c", 0.0725, 0.25, 0.6853], ["O", "4c", 0.2061, 0.25, 0.5515], ["O", "4c", 0.4225, 0.25, 0.9187], ["O", "8d", 0.0824, 0.0308, 0.8085]], "relaxed_in": "r²SCAN", "starting_structure": "a calculated one from the Materials Cloud three-dimensional crystals database, as copied in the data set Massive Atomic Diversity"}, "ground_state": {"method": "r²SCAN", "program": "dft", "energy_above_hull_meV_per_atom": 253, "magnetic_order": "none"}, "notes_on_the_results": {"notes": ["Without the coupling, neither edge is a threefold level that lies clear of the other bands, so no split-off energy is given."]}, "run_times": {"this_property": ["r²SCAN+SOC single point with band energies (24 atoms, 24 k-points, with a search for the band edges over many further k-points): 21 s on 16 vCPUs (AMD EPYC)."]}}